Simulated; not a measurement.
{"pair": "Rb–Ru", "atomic_numbers": [37, 44], "series": ["Short-range repulsion between Rb and another atom", "Short-range repulsion between Ru and another atom"], "about": "The energy of two neutral atoms as they're pushed together, over that of the separate atoms in the same method. It sets how an ion scatters and slows in plasma etching, sputtering and implantation. Each value is that of the lowest electronic state found with the nuclei at rest. A real collision can be too fast to stay in that state, and can eject electrons, and in a solid the neighbours change the last few eV.", "method": "All-electron calculations in PySCF, spin-unrestricted, with scalar relativity (spin-free X2C), Gaussian nuclei, density fitting and no spin–orbit coupling. The basis is Dyall's uncontracted all-electron triple-zeta one, to which we added even-tempered diffuse functions, and d and f functions in its gaps. It has no counterpoise correction. Of the functionals, r²SCAN is the main one, and only ωB97M-V has a term for dispersion.", "search": "At each distance r²SCAN searched the spins and the numbers of filled σ, π, δ and φ orbitals, in the like double-zeta basis, with real orbitals and the symmetry C2v. It moved one electron at a time, tried the neighbouring distances' configurations and orbitals, and tried opposite spins on the two atoms. The other methods ranked up to twelve of its configurations within 2 eV of its lowest, in that basis. Its own lowest few and each of theirs were then run in the triple-zeta basis, where each method gives its lowest. They all start from r²SCAN's orbitals, so they can miss a state that it puts higher or lacks, as where Hartree–Fock would part the two spins further, or slide into another of the same symmetry. No solution's stability was tested, so one may be a saddle point, and too high. For each free atom, up to eight within 2 eV were run in every method. A d-block atom was also run from every high-spin filling of its s and d orbitals, and of their hybrids. Under about 100 eV, Hartree–Fock then made a like search of its own for the pair, and gives the lower of its two results. MP2 and CCSD(T) weren't run on that search's states.", "correlated_methods": "CCSD(T) is unrestricted MP2 in the triple-zeta basis, plus the difference between CCSD(T) and MP2 in the double-zeta one, without its highest empty orbitals. For the pair it's the lowest over the configurations that are lowest in r²SCAN, ωB97M-V or MP2. A run with an amplitude over 0.6 has broken down, and isn't counted, for the pair or for an atom. CCSD(T) also needs the same Hartree–Fock determinant in both bases. So under 100 eV it isn't given where a jump in the difference between their MP2 correlation energies suggests otherwise, as at about 0.2% of points. MP2 and CCSD(T) correlate the outer 35 of the 81 electrons, and are given only at distances where a gap still lies between those and the rest. In MP2 tests of four heavy pairs that freeze shallow shells, that raised the repulsion by up to 4% at 20 to 110 eV, and by up to 16% at a few eV.", "formulas": "ZBL, Kr–C and Molière aren't calculations of this pair. They're the general screened Coulomb formulas that simulators of sputtering and implantation use, with the last two on Firsov's screening length, as in SDTrimSP's manual (Mutzke et al., report IPP 2019-02).", "numerical_checks": "A sample of 89 pairs was searched again, about twice as widely. Atoms with open d shells are the hardest to search, and there is one such atom in 39 of those pairs, and two in 14. Of the sample's 1845 distances, the second search was over 0.05 eV lower at 5 (at worst by 0.08 eV, for Mg–La at 2.2 Å, or 4% of its energy of 2.11 eV), and the first at 4 (at worst by 0.12 eV, for Br–Zr at 2 Å, or 7.1% of its energy of -1.67 eV). At 24 test geometries of 12 pairs, a much finer grid, exact integrals on the same density, and dropping fewer nearly dependent functions each moved r²SCAN's repulsion by at most 0.004 eV, and at most 0.7%.", "lab_check": "This sort of pair hasn't been checked against measurements, which we have only for pairs of noble gases. Pairs of noble gases missed our check against 26 curves of 14 pairs, which were fitted to the scattering of fast beams between 1954 and 1974, and mostly come from one review (Leonas, Sov. Phys. Usp. 15, 266 (1973)). At the middles of those curves, from 0.4 to 78 eV, r²SCAN's closest approach is off by a mean 5.4% (the mark was 5%, the signed mean is +3.7% and the worst 13%), CCSD(T)'s by 5.4% and the ZBL formula's by 9.7%. In its changes between pairs, of a mean 0.61 Å, r²SCAN is off by 21% (the mark was a third), with the right sign in 219 of the 222 over 0.1 Å.", "free_atoms_in_r²SCAN": {"Rb": {"spin": 1, "highest_filled_level_eV": -2.49}, "Ru": {"spin": 4, "highest_filled_level_eV": -4.29}}, "energies_eV": [{"distance_Å": 0.3, "r²SCAN": 9926.7, "LDA": 9901.1, "PBE0": 9920.8, "ωB97M-V": 9926.3, "Hartree–Fock": 9941.4, "ZBL": 10108.8, "Kr–C": 9705.3, "Molière": 10257.1}, {"distance_Å": 0.35, "r²SCAN": 6678.7, "LDA": 6658.2, "PBE0": 6674.3, "ωB97M-V": 6679.0, "Hartree–Fock": 6690.1, "ZBL": 6782.1, "Kr–C": 6511.3, "Molière": 7192.9}, {"distance_Å": 0.4, "r²SCAN": 4736.9, "LDA": 4719.6, "PBE0": 4733.7, "ωB97M-V": 4737.2, "Hartree–Fock": 4749.6, "ZBL": 4708.9, "Kr–C": 4509.8, "Molière": 5202.9}, {"distance_Å": 0.45, "r²SCAN": 3365.7, "LDA": 3352.4, "PBE0": 3363.3, "ωB97M-V": 3365.9, "Hartree–Fock": 3374.3, "MP2": 3367.7, "CCSD(T)": 3369.2, "ZBL": 3360.4, "Kr–C": 3204.7, "Molière": 3847.6}, {"distance_Å": 0.5, "r²SCAN": 2402.7, "LDA": 2391.8, "PBE0": 2401.0, "ωB97M-V": 2402.9, "Hartree–Fock": 2409.4, "MP2": 2403.0, "CCSD(T)": 2404.5, "ZBL": 2452.3, "Kr–C": 2326.3, "Molière": 2892.1}, {"distance_Å": 0.6, "r²SCAN": 1327.5, "LDA": 1319.3, "PBE0": 1326.7, "ωB97M-V": 1328.0, "Hartree–Fock": 1333.9, "MP2": 1327.3, "CCSD(T)": 1328.6, "ZBL": 1376.1, "Kr–C": 1290.3, "Molière": 1691.1}, {"distance_Å": 0.7, "r²SCAN": 795.7, "LDA": 789.1, "PBE0": 795.3, "ωB97M-V": 796.3, "Hartree–Fock": 802.6, "MP2": 795.5, "CCSD(T)": 797.0, "ZBL": 813.7, "Kr–C": 754.4, "Molière": 1020.7}, {"distance_Å": 0.8, "r²SCAN": 493.8, "LDA": 488.1, "PBE0": 493.5, "ωB97M-V": 494.3, "Hartree–Fock": 500.8, "MP2": 493.3, "CCSD(T)": 495.1, "ZBL": 500.3, "Kr–C": 458.6, "Molière": 629.7}, {"distance_Å": 0.9, "r²SCAN": 306.8, "LDA": 302.0, "PBE0": 306.6, "ωB97M-V": 307.3, "Hartree–Fock": 313.7, "MP2": 305.9, "CCSD(T)": 307.9, "ZBL": 317.1, "Kr–C": 286.9, "Molière": 394.8}, {"distance_Å": 1.0, "r²SCAN": 190.5, "LDA": 186.5, "PBE0": 190.4, "ωB97M-V": 190.9, "Hartree–Fock": 196.9, "MP2": 189.5, "CCSD(T)": 191.4, "ZBL": 206.2, "Kr–C": 183.4, "Molière": 250.6}, {"distance_Å": 1.1, "r²SCAN": 119.8, "LDA": 116.2, "PBE0": 119.7, "ωB97M-V": 120.2, "Hartree–Fock": 125.9, "MP2": 118.7, "CCSD(T)": 120.5, "ZBL": 137.0, "Kr–C": 119.1, "Molière": 160.7}, {"distance_Å": 1.2, "r²SCAN": 75.93, "LDA": 72.76, "PBE0": 75.93, "ωB97M-V": 76.31, "Hartree–Fock": 81.89, "MP2": 74.82, "CCSD(T)": 76.57, "ZBL": 92.79, "Kr–C": 78.39, "Molière": 104.0}, {"distance_Å": 1.3, "r²SCAN": 48.62, "LDA": 45.73, "PBE0": 48.63, "ωB97M-V": 48.9, "Hartree–Fock": 54.29, "MP2": 47.47, "CCSD(T)": 49.16, "ZBL": 63.97, "Kr–C": 52.08, "Molière": 67.7}, {"distance_Å": 1.4, "r²SCAN": 31.22, "LDA": 28.55, "PBE0": 31.24, "ωB97M-V": 31.4, "Hartree–Fock": 36.35, "MP2": 30.05, "CCSD(T)": 31.66, "ZBL": 44.82, "Kr–C": 34.87, "Molière": 44.35}, {"distance_Å": 1.5, "r²SCAN": 19.59, "LDA": 17.24, "PBE0": 19.6, "ωB97M-V": 19.65, "Hartree–Fock": 24.48, "MP2": 18.54, "CCSD(T)": 19.97, "ZBL": 31.87, "Kr–C": 23.5, "Molière": 29.2}, {"distance_Å": 1.6, "r²SCAN": 12.0, "LDA": 9.81, "PBE0": 12.03, "ωB97M-V": 12.01, "Hartree–Fock": 16.71, "MP2": 10.95, "CCSD(T)": 12.32, "ZBL": 22.96, "Kr–C": 15.92, "Molière": 19.31}, {"distance_Å": 1.8, "r²SCAN": 4.09, "LDA": 2.166, "PBE0": 4.171, "ωB97M-V": 4.003, "Hartree–Fock": 8.401, "MP2": 3.402, "CCSD(T)": 4.332, "ZBL": 12.35, "Kr–C": 7.4, "Molière": 8.545}, {"distance_Å": 2.0, "r²SCAN": 1.191, "LDA": -0.519, "PBE0": 1.317, "ωB97M-V": 1.022, "Hartree–Fock": 4.743, "MP2": 1.137, "CCSD(T)": 1.444, "ZBL": 6.913, "Kr–C": 3.486, "Molière": 3.828}, {"distance_Å": 2.2, "r²SCAN": 0.285, "LDA": -1.132, "PBE0": 0.471, "ωB97M-V": 0.148, "Hartree–Fock": 2.719, "MP2": 0.169, "ZBL": 3.99, "Kr–C": 1.66, "Molière": 1.732}, {"distance_Å": 2.4, "r²SCAN": -0.282, "LDA": -1.397, "PBE0": -0.118, "ωB97M-V": -0.404, "Hartree–Fock": 1.615, "MP2": -0.333, "CCSD(T)": -0.31, "ZBL": 2.358, "Kr–C": 0.797, "Molière": 0.79}, {"distance_Å": 2.6, "r²SCAN": -0.645, "LDA": -1.493, "PBE0": -0.525, "ωB97M-V": -0.815, "Hartree–Fock": 0.97, "MP2": -0.599, "CCSD(T)": -0.774, "ZBL": 1.419, "Kr–C": 0.385, "Molière": 0.363}], "closest_approach": {"about": "The turning point of a head-on collision with that energy in the centre-of-mass frame, by interpolating each method's energies.", "values": [{"energy_eV": 1, "distance_Å": {"r²SCAN": 2.03, "LDA": 1.861, "PBE0": 2.057, "ωB97M-V": 2.003, "Hartree–Fock": 2.588, "MP2": 2.021, "ZBL": 2.741, "Kr–C": 2.338, "Molière": 2.34}, "formulas'_errors_in_%_of_r²SCAN's_distance": {"ZBL": 35.1, "Kr–C": 15.2, "Molière": 15.3}, "of_the_methods_but_Hartree–Fock": {"spread_in_%_of_r²SCAN's_distance": 9.7, "against_ZBL": "all stop the atoms closer together"}}, {"energy_eV": 3, "distance_Å": {"r²SCAN": 1.853, "LDA": 1.764, "PBE0": 1.858, "ωB97M-V": 1.847, "Hartree–Fock": 2.164, "MP2": 1.823, "CCSD(T)": 1.868, "ZBL": 2.307, "Kr–C": 2.04, "Molière": 2.061}, "formulas'_errors_in_%_of_r²SCAN's_distance": {"ZBL": 24.5, "Kr–C": 10.1, "Molière": 11.2}, "of_the_methods_but_Hartree–Fock": {"spread_in_%_of_r²SCAN's_distance": 5.6, "against_ZBL": "all stop the atoms closer together"}}, {"energy_eV": 10, "distance_Å": {"r²SCAN": 1.636, "LDA": 1.597, "PBE0": 1.636, "ωB97M-V": 1.635, "Hartree–Fock": 1.746, "MP2": 1.616, "CCSD(T)": 1.641, "ZBL": 1.871, "Kr–C": 1.721, "Molière": 1.761}, "formulas'_errors_in_%_of_r²SCAN's_distance": {"ZBL": 14.4, "Kr–C": 5.2, "Molière": 7.7}, "of_the_methods_but_Hartree–Fock": {"spread_in_%_of_r²SCAN's_distance": 2.7, "against_ZBL": "all stop the atoms closer together"}}, {"energy_eV": 30, "distance_Å": {"r²SCAN": 1.409, "LDA": 1.39, "PBE0": 1.409, "ωB97M-V": 1.41, "Hartree–Fock": 1.448, "MP2": 1.4, "CCSD(T)": 1.412, "ZBL": 1.518, "Kr–C": 1.438, "Molière": 1.494}, "formulas'_errors_in_%_of_r²SCAN's_distance": {"ZBL": 7.8, "Kr–C": 2.1, "Molière": 6.0}, "of_the_methods_but_Hartree–Fock": {"spread_in_%_of_r²SCAN's_distance": 1.6, "against_ZBL": "all stop the atoms closer together"}}, {"energy_eV": 100, "distance_Å": {"r²SCAN": 1.139, "LDA": 1.132, "PBE0": 1.139, "ωB97M-V": 1.14, "Hartree–Fock": 1.153, "MP2": 1.137, "CCSD(T)": 1.141, "ZBL": 1.18, "Kr–C": 1.142, "Molière": 1.209}, "formulas'_errors_in_%_of_r²SCAN's_distance": {"ZBL": 3.6, "Kr–C": 0.2, "Molière": 6.1}, "of_the_methods_but_Hartree–Fock": {"spread_in_%_of_r²SCAN's_distance": 0.8, "against_ZBL": "all stop the atoms closer together"}}, {"energy_eV": 300, "distance_Å": {"r²SCAN": 0.905, "LDA": 0.901, "PBE0": 0.905, "ωB97M-V": 0.905, "Hartree–Fock": 0.91, "MP2": 0.904, "CCSD(T)": 0.905, "ZBL": 0.913, "Kr–C": 0.89, "Molière": 0.96}, "formulas'_errors_in_%_of_r²SCAN's_distance": {"ZBL": 0.9, "Kr–C": -1.6, "Molière": 6.1}, "of_the_methods_but_Hartree–Fock": {"spread_in_%_of_r²SCAN's_distance": 0.5, "against_ZBL": "all stop the atoms closer together"}}, {"energy_eV": 1000, "distance_Å": {"r²SCAN": 0.654, "LDA": 0.653, "PBE0": 0.654, "ωB97M-V": 0.654, "Hartree–Fock": 0.655, "MP2": 0.654, "CCSD(T)": 0.654, "ZBL": 0.66, "Kr–C": 0.646, "Molière": 0.704}, "formulas'_errors_in_%_of_r²SCAN's_distance": {"ZBL": 0.9, "Kr–C": -1.2, "Molière": 7.7}, "of_the_methods_but_Hartree–Fock": {"spread_in_%_of_r²SCAN's_distance": 0.3, "against_ZBL": "all stop the atoms closer together"}}, {"energy_eV": 3000, "distance_Å": {"r²SCAN": 0.4669, "LDA": 0.4663, "PBE0": 0.4667, "ωB97M-V": 0.4669, "Hartree–Fock": 0.4672, "MP2": 0.4666, "CCSD(T)": 0.4667, "ZBL": 0.4676, "Kr–C": 0.4601, "Molière": 0.4934}, "formulas'_errors_in_%_of_r²SCAN's_distance": {"ZBL": 0.2, "Kr–C": -1.5, "Molière": 5.7}, "of_the_methods_but_Hartree–Fock": {"spread_in_%_of_r²SCAN's_distance": 0.1, "against_ZBL": "all stop the atoms closer together"}}]}, "momentum_transfer_cross_section": {"about": "The classical scattering integral of 1 − cos θ over the impact area, at that energy in the centre-of-mass frame, by our own quadrature. A calculated curve counts only where it's positive, so the pair's attraction is left out. The nuclear stopping is the energy that the moving atom loses to one at rest, integrated over the impact area, and so is that area times half its loss in a head-on collision. It's for the elements' mean masses, and leaves out electronic stopping.", "values": [{"energy_eV": 100, "area_Å²": {"r²SCAN": 4.67, "LDA": 4.61, "PBE0": 4.66, "ωB97M-V": 4.68, "MP2": 4.64, "CCSD(T)": 4.68, "ZBL": 5.09, "Kr–C": 4.72, "Molière": 5.22}, "formulas'_errors_in_%_of_r²SCAN's_area": {"ZBL": 9.1, "Kr–C": 1.1, "Molière": 11.8}, "nuclear_stopping": {"Rb on Ru": {"energy_in_the_laboratory_eV": 185, "eV_Å²": {"r²SCAN": 428.0, "ZBL": 466.0}}, "Ru on Rb": {"energy_in_the_laboratory_eV": 218, "eV_Å²": {"r²SCAN": 506.0, "ZBL": 551.0}}}}, {"energy_eV": 300, "area_Å²": {"r²SCAN": 3.02, "LDA": 3.0, "PBE0": 3.02, "ωB97M-V": 3.02, "MP2": 3.01, "CCSD(T)": 3.02, "ZBL": 3.11, "Kr–C": 2.96, "Molière": 3.39}, "formulas'_errors_in_%_of_r²SCAN's_area": {"ZBL": 3.2, "Kr–C": -2.1, "Molière": 12.4}, "nuclear_stopping": {"Rb on Ru": {"energy_in_the_laboratory_eV": 554, "eV_Å²": {"r²SCAN": 830.0, "ZBL": 856.0}}, "Ru on Rb": {"energy_in_the_laboratory_eV": 655, "eV_Å²": {"r²SCAN": 981.0, "ZBL": 1010.0}}}}, {"energy_eV": 1000, "area_Å²": {"r²SCAN": 1.68, "LDA": 1.67, "PBE0": 1.68, "ωB97M-V": 1.68, "MP2": 1.68, "CCSD(T)": 1.68, "ZBL": 1.69, "Kr–C": 1.62, "Molière": 1.92}, "formulas'_errors_in_%_of_r²SCAN's_area": {"ZBL": 0.5, "Kr–C": -3.6, "Molière": 14.1}, "nuclear_stopping": {"Rb on Ru": {"energy_in_the_laboratory_eV": 1846, "eV_Å²": {"r²SCAN": 1540.0, "ZBL": 1550.0}}, "Ru on Rb": {"energy_in_the_laboratory_eV": 2183, "eV_Å²": {"r²SCAN": 1820.0, "ZBL": 1830.0}}}}, {"energy_eV": 3000, "area_Å²": {"r²SCAN": 0.873, "LDA": 0.87, "PBE0": 0.872, "ωB97M-V": 0.873, "MP2": 0.873, "CCSD(T)": 0.873, "ZBL": 0.884, "Kr–C": 0.854, "Molière": 1.0}, "formulas'_errors_in_%_of_r²SCAN's_area": {"ZBL": 1.3, "Kr–C": -2.2, "Molière": 15.0}, "nuclear_stopping": {"Rb on Ru": {"energy_in_the_laboratory_eV": 5537, "eV_Å²": {"r²SCAN": 2400.0, "ZBL": 2430.0}}, "Ru on Rb": {"energy_in_the_laboratory_eV": 6548, "eV_Å²": {"r²SCAN": 2840.0, "ZBL": 2870.0}}}}]}, "electronic_states": {"about": "In r²SCAN. The screening is the energy as a share of the bare nuclei's repulsion. The spin is the excess of electrons with one spin over those with the other, or 2S. Where S² is well over S(S + 1), the determinant mixes several spin states, and its spin needn't be the true ground state's. Other methods' spins are given where their lowest configuration's differs. A dipole is positive if the second atom's end is. The next configuration's energy is over the lowest's, and is given only where one that was run lies within 1 eV. It has to differ in its numbers of σ, π, δ or φ electrons, or of doubly filled orbitals.", "values": [{"distance_Å": 0.3, "screening": 0.127, "electrons": "30 σ, 36 π, 12 δ, 3 φ", "spin": 1, "S²": 0.75, "highest_filled_level_eV": -2.31, "dipole_D": -2.46, "starts_tried": 15}, {"distance_Å": 0.35, "screening": 0.0997, "electrons": "31 σ, 36 π, 12 δ, 2 φ", "spin": 1, "S²": 1.75, "highest_filled_level_eV": -2.35, "dipole_D": 4.23, "spin_in_other_methods": {"LDA": 3, "PBE0": 3, "ωB97M-V": 3, "Hartree–Fock": 3}, "next_configuration_eV": 0.36, "starts_tried": 17}, {"distance_Å": 0.4, "screening": 0.0808, "electrons": "32 σ, 36 π, 12 δ, 1 φ", "spin": 1, "S²": 0.75, "highest_filled_level_eV": -3.33, "dipole_D": 1.84, "starts_tried": 18}, {"distance_Å": 0.45, "screening": 0.0646, "electrons": "33 σ, 36 π, 12 δ", "spin": 1, "S²": 0.75, "highest_filled_level_eV": -2.4, "dipole_D": 1.46, "starts_tried": 11}, {"distance_Å": 0.5, "screening": 0.0512, "electrons": "33 σ, 36 π, 12 δ", "spin": 1, "S²": 0.75, "highest_filled_level_eV": -2.57, "dipole_D": 1.11, "starts_tried": 9}, {"distance_Å": 0.6, "screening": 0.034, "electrons": "33 σ, 36 π, 12 δ", "spin": 1, "S²": 0.75, "highest_filled_level_eV": -3.1, "dipole_D": 0.66, "starts_tried": 6}, {"distance_Å": 0.7, "screening": 0.0238, "electrons": "33 σ, 36 π, 12 δ", "spin": 1, "S²": 0.75, "highest_filled_level_eV": -3.5, "dipole_D": 0.16, "starts_tried": 6}, {"distance_Å": 0.8, "screening": 0.0169, "electrons": "33 σ, 36 π, 12 δ", "spin": 1, "S²": 0.75, "highest_filled_level_eV": -4.17, "dipole_D": -0.79, "starts_tried": 6}, {"distance_Å": 0.9, "screening": 0.0118, "electrons": "33 σ, 36 π, 12 δ", "spin": 1, "S²": 0.75, "highest_filled_level_eV": -5.07, "dipole_D": -0.58, "starts_tried": 6}, {"distance_Å": 1.0, "screening": 0.00813, "electrons": "33 σ, 36 π, 12 δ", "spin": 1, "S²": 0.75, "highest_filled_level_eV": -5.67, "dipole_D": 0.21, "starts_tried": 6}, {"distance_Å": 1.1, "screening": 0.00562, "electrons": "34 σ, 35 π, 12 δ", "spin": 1, "S²": 0.75, "highest_filled_level_eV": -5.37, "dipole_D": 0.27, "next_configuration_eV": 0.26, "starts_tried": 8}, {"distance_Å": 1.2, "screening": 0.00389, "electrons": "34 σ, 35 π, 12 δ", "spin": 1, "S²": 0.75, "highest_filled_level_eV": -5.03, "dipole_D": 0.55, "next_configuration_eV": 0.97, "starts_tried": 8}, {"distance_Å": 1.3, "screening": 0.0027, "electrons": "34 σ, 35 π, 12 δ", "spin": 1, "S²": 0.75, "highest_filled_level_eV": -4.79, "dipole_D": 0.47, "next_configuration_eV": 0.72, "starts_tried": 10}, {"distance_Å": 1.4, "screening": 0.00186, "electrons": "34 σ, 35 π, 12 δ", "spin": 1, "S²": 0.76, "highest_filled_level_eV": -4.59, "dipole_D": 0.15, "next_configuration_eV": 0.07, "starts_tried": 16}, {"distance_Å": 1.5, "screening": 0.00125, "electrons": "34 σ, 36 π, 11 δ", "spin": 1, "S²": 0.75, "highest_filled_level_eV": -4.56, "dipole_D": 0.05, "next_configuration_eV": 0.38, "starts_tried": 13}, {"distance_Å": 1.6, "screening": 0.000819, "electrons": "34 σ, 36 π, 11 δ", "spin": 1, "S²": 0.75, "highest_filled_level_eV": -4.3, "dipole_D": -0.54, "next_configuration_eV": 0.68, "starts_tried": 17}, {"distance_Å": 1.8, "screening": 0.000314, "electrons": "34 σ, 36 π, 11 δ", "spin": 1, "S²": 0.76, "highest_filled_level_eV": -3.61, "dipole_D": -1.84, "starts_tried": 16}, {"distance_Å": 2.0, "screening": 0.000102, "electrons": "34 σ, 36 π, 11 δ", "spin": 1, "S²": 0.8, "highest_filled_level_eV": -3.14, "dipole_D": -3.18, "spin_in_other_methods": {"Hartree–Fock": 3}, "next_configuration_eV": 0.62, "starts_tried": 18}, {"distance_Å": 2.2, "screening": 2.67e-05, "electrons": "34 σ, 36 π, 11 δ", "spin": 3, "S²": 3.76, "highest_filled_level_eV": -2.86, "dipole_D": -5.97, "spin_in_other_methods": {"LDA": 1, "PBE0": 1, "ωB97M-V": 1}, "next_configuration_eV": 0.01, "starts_tried": 23}, {"distance_Å": 2.4, "screening": -2.88e-05, "electrons": "34 σ, 36 π, 11 δ", "spin": 3, "S²": 3.75, "highest_filled_level_eV": -2.42, "dipole_D": -6.34, "next_configuration_eV": 0.08, "starts_tried": 20}, {"distance_Å": 2.6, "screening": -7.15e-05, "electrons": "35 σ, 36 π, 10 δ", "spin": 3, "S²": 3.82, "highest_filled_level_eV": -3.22, "dipole_D": -6.78, "next_configuration_eV": 0.11, "starts_tried": 19}]}, "convergence_with_the_basis": [{"distance_Å": 0.45, "r²SCAN_eV": {"double_zeta": 3388.2, "triple_zeta": 3365.7, "quadruple_zeta": 3362.8}, "triple_over_quadruple_in_%": 0.1}, {"distance_Å": 0.9, "r²SCAN_eV": {"double_zeta": 308.3, "triple_zeta": 306.8, "quadruple_zeta": 305.7}, "triple_over_quadruple_in_%": 0.3}, {"distance_Å": 1.4, "r²SCAN_eV": {"double_zeta": 31.79, "triple_zeta": 31.22, "quadruple_zeta": 31.08}, "triple_over_quadruple_in_%": 0.4}, {"distance_Å": 1.8, "r²SCAN_eV": {"double_zeta": 4.175, "triple_zeta": 4.09, "quadruple_zeta": 4.052}, "triple_over_quadruple_in_%": 0.9}], "against_VASP": {"about": "How close VASP's PAW files can come. These are other runs than those above: r²SCAN without spin and with Fermi smearing of 0.3 eV, for the pair and its atoms, so that both codes treat spin and occupations alike. The values are free energies. VASP had its PBE-made files, a cubic box of 11 Å and the stated cutoff. Its error is against PySCF with all electrons, and includes those of its frozen cores, its overlapping spheres, its cutoff and its box, and that of PySCF's basis. The box's reached 3.5% in tests with Cs, at 3 eV. VASP's error is given as a percentage only where the all-electron repulsion is over 3 eV. A null is a run that didn't converge or finish, as VASP's may not where its spheres overlap far.", "values": [{"distance_Å": 1.0, "all_electrons_eV": 189.2, "VASP_eV": {"Rb_pv and Ru at 400 eV": 105.1, "Rb_sv and Ru_pv at 400 eV": 180.7, "Rb_sv_GW and Ru_sv_GW at 900 eV": 190.7}, "error_in_%": {"Rb_pv and Ru at 400 eV": -44.4, "Rb_sv and Ru_pv at 400 eV": -4.5, "Rb_sv_GW and Ru_sv_GW at 900 eV": 0.8}}, {"distance_Å": 1.1, "all_electrons_eV": 118.1, "VASP_eV": {"Rb_pv and Ru at 400 eV": 69.72, "Rb_sv and Ru_pv at 400 eV": 123.8, "Rb_sv_GW and Ru_sv_GW at 900 eV": 127.7}, "error_in_%": {"Rb_pv and Ru at 400 eV": -41.0, "Rb_sv and Ru_pv at 400 eV": 4.9, "Rb_sv_GW and Ru_sv_GW at 900 eV": 8.2}}, {"distance_Å": 1.2, "all_electrons_eV": 74.34, "VASP_eV": {"Rb_pv and Ru at 400 eV": 45.88, "Rb_sv and Ru_pv at 400 eV": 86.33, "Rb_sv_GW and Ru_sv_GW at 900 eV": 82.23}, "error_in_%": {"Rb_pv and Ru at 400 eV": -38.3, "Rb_sv and Ru_pv at 400 eV": 16.1, "Rb_sv_GW and Ru_sv_GW at 900 eV": 10.6}}, {"distance_Å": 1.3, "all_electrons_eV": 47.02, "VASP_eV": {"Rb_pv and Ru at 400 eV": 30.09, "Rb_sv and Ru_pv at 400 eV": 58.2, "Rb_sv_GW and Ru_sv_GW at 900 eV": 51.38}, "error_in_%": {"Rb_pv and Ru at 400 eV": -36.0, "Rb_sv and Ru_pv at 400 eV": 23.8, "Rb_sv_GW and Ru_sv_GW at 900 eV": 9.3}}, {"distance_Å": 1.4, "all_electrons_eV": 29.52, "VASP_eV": {"Rb_pv and Ru at 400 eV": 19.72, "Rb_sv and Ru_pv at 400 eV": 37.25, "Rb_sv_GW and Ru_sv_GW at 900 eV": 31.26}, "error_in_%": {"Rb_pv and Ru at 400 eV": -33.2, "Rb_sv and Ru_pv at 400 eV": 26.2, "Rb_sv_GW and Ru_sv_GW at 900 eV": 5.9}}, {"distance_Å": 1.5, "all_electrons_eV": 18.11, "VASP_eV": {"Rb_pv and Ru at 400 eV": 12.87, "Rb_sv and Ru_pv at 400 eV": 22.76, "Rb_sv_GW and Ru_sv_GW at 900 eV": 18.49}, "error_in_%": {"Rb_pv and Ru at 400 eV": -28.9, "Rb_sv and Ru_pv at 400 eV": 25.7, "Rb_sv_GW and Ru_sv_GW at 900 eV": 2.1}}, {"distance_Å": 1.6, "all_electrons_eV": 10.65, "VASP_eV": {"Rb_pv and Ru at 400 eV": 8.254, "Rb_sv and Ru_pv at 400 eV": 13.26, "Rb_sv_GW and Ru_sv_GW at 900 eV": 10.6}, "error_in_%": {"Rb_pv and Ru at 400 eV": -22.5, "Rb_sv and Ru_pv at 400 eV": 24.5, "Rb_sv_GW and Ru_sv_GW at 900 eV": -0.5}}, {"distance_Å": 1.8, "all_electrons_eV": 2.822, "VASP_eV": {"Rb_pv and Ru at 400 eV": 2.887, "Rb_sv and Ru_pv at 400 eV": 3.648, "Rb_sv_GW and Ru_sv_GW at 900 eV": 2.822}}, {"distance_Å": 2.0, "all_electrons_eV": -0.079, "VASP_eV": {"Rb_pv and Ru at 400 eV": 0.448, "Rb_sv and Ru_pv at 400 eV": 0.263, "Rb_sv_GW and Ru_sv_GW at 900 eV": -0.016}}, {"distance_Å": 2.2, "all_electrons_eV": -0.969, "VASP_eV": {"Rb_pv and Ru at 400 eV": -0.535, "Rb_sv and Ru_pv at 400 eV": -0.791, "Rb_sv_GW and Ru_sv_GW at 900 eV": -0.907}}]}, "notes_on_the_results": {"doubts": ["CCSD(T) isn't given at 2.2 Å, where it probably missed its lowest state."]}, "run_times": ["a free atom's levels in PySCF, in r²SCAN and then Hartree–Fock, to choose its frozen core, 2 runs (1 atoms): 5 to 31 s each on 16 vCPUs (AMD EPYC).", "all-electron runs of a free atom in PySCF: a search of its configurations in r²SCAN, and then LDA, PBE0, ωB97M-V, Hartree–Fock, MP2 and CCSD(T), 2 runs (1 atoms): 39 to 129 s each on 16 vCPUs (AMD EPYC).", "all-electron runs of the pair at each distance in PySCF: a search of its configurations in r²SCAN, and then LDA, PBE0, ωB97M-V, Hartree–Fock, MP2 and CCSD(T) (2 atoms): 7,367 s on 32 vCPUs (AMD EPYC).", "a search of the pair's configurations, in all-electron Hartree–Fock in PySCF (2 atoms): 3,957 s on 16 vCPUs (AMD EPYC).", "all-electron runs of a free atom in PySCF, from each high-spin filling of its s and d orbitals: r²SCAN, LDA, PBE0, ωB97M-V, Hartree–Fock, MP2 and CCSD(T) (1 atoms): 512 s on 16 vCPUs (AMD EPYC).", "all-electron r²SCAN single points without spin in PySCF, of the pair and its atoms (2 atoms): 201 s on 16 vCPUs (AMD EPYC)."]}